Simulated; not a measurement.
{"formula": "Zn2InCr3S8", "space_group": "R-3m", "property": "Bader charges", "method": {"name": "r²SCAN, with Bader's analysis of the density", "program": "our DFT code", "known_error": "In our tests on over 100 crystals, our DFT code's and VASP's mean charges of an element differed by 0.01 e in the median, and by about 0.3 e at most, in perchlorates, where our DFT code's match a calculation with all the electrons."}, "notes": ["A Bader charge is not an oxidation state: in a salt it's usually smaller, and in an alloy it also counts how the atoms share the space.", "Our own script averages the atoms' charges, and gives any maximum of the density on a bond between two like atoms of a non-metal or metalloid to those atoms.", "The remaining notes are on the crystal's structure and ground state.", "r²SCAN can choose the wrong magnetic order, or give one to a crystal that really has none."], "caution": "The crystal's structure or ground state is in some doubt; see the notes after the results.", "values": {"mean_charges_e": {"Zn": 0.99, "In": 1.46, "Cr": 1.44, "S": -0.97}, "mean_basin_volumes_Å3": {"Zn": 13.7, "In": 14.1, "Cr": 9.8, "S": 24.0}}, "structure": {"cell": {"a": 7.165, "c": 17.744}, "sites": [["Zn", "6c", 0, 0, 0.3758], ["In", "3a", 0, 0, 0], ["Cr", "9d", 0.5, 0, 0.5], ["S", "6c", 0, 0, 0.2409], ["S", "18h", 0.1593, 0.8407, 0.0922]], "relaxed_in": "r²SCAN", "starting_structure": "a calculated one, made by putting other elements into a structure from the Materials Project or the Crystallography Open Database and relaxing it with the learned potential PET-OMat"}, "ground_state": {"method": "r²SCAN", "program": "our DFT code", "energy_above_hull_meV_per_atom": 22, "magnetic_order": "antiferromagnetic"}, "notes_on_the_results": {"notes": ["The remaining notes are on the crystal's structure and ground state.", "Without a U, the gap in r²SCAN of a compound with moments on an open d shell can be several times too narrow."]}, "run_times": {"this_property": ["Our DFT code, r²SCAN single point with Bader charges (28 atoms, 98 k-points, spin-polarised): 30 s on 16 vCPUs (AMD EPYC)."]}}